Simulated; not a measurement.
{"formula": "Sn6SiO8", "space_group": "P6_3mc", "property": "quasiparticle band gap", "method": {"name": "G₀W₀ from r²SCAN, without phonons or spin–orbit coupling, but for the values that name the coupling", "program": "dft", "known_error": "In our tests on 25 oxides such as SnO₂, CaO and LaAlO₃, G₀W₀ from r²SCAN missed 12 measured band gaps by 0.4 eV on average, either way, and lay 0.3 above 13 edges of absorption."}, "notes": ["For the gap with spin–orbit coupling, each band edge is moved as the coupling moves it in r²SCAN.", "Excitons absorb light below this gap: by some tens of meV in a covalent semiconductor, by up to several tenths of an eV in an oxide, and by 1 to 4 eV where molecular ions or separate groups, such as NO₂⁻ or VO₄³⁻, hold them.", "The DFT code gives the quasiparticle levels, and our own scripts extrapolate them in plane waves and k-points and interpolate them onto a denser mesh of k-points.", "Coordinates of k are in the reciprocal axes of the conventional cell."], "caution": "Some of these results are doubtful; see the notes after them.", "values": {"band_gap_eV": 3.21, "gap_type": "indirect, but nearly direct", "valence_top_at": "Γ", "conduction_bottom_at": "M", "least_direct_gap_eV": 3.24, "least_direct_gap_at": "M", "numerical_error_eV": 0.07, "quasiparticle_weight_at_valence_top": 0.78, "quasiparticle_weight_at_conduction_bottom": 0.8, "gap_between_the_same_states_in_r²SCAN_eV": 2.1, "gap_between_the_same_states_with_bare_exchange_eV": 7.6, "band_gap_with_spin_orbit_eV": 3.19, "least_direct_gap_with_spin_orbit_eV": 3.23}, "structure": {"cell": {"a": 7.321, "c": 11.847}, "sites": [["Sn", "6c", 0.1723, 0.8277, 0], ["Sn", "6c", 0.4941, 0.5059, 0.2425], ["Si", "2b", "1/3", "2/3", 0.499], ["O", "2b", "1/3", "2/3", 0.3601], ["O", "2b", "1/3", "2/3", 0.9781], ["O", "6c", 0.1933, 0.8067, 0.1744], ["O", "6c", 0.4559, 0.5441, 0.546]], "relaxed_in": "r²SCAN", "starting_structure": "a measured one from the Crystallography Open Database"}, "ground_state": {"method": "r²SCAN", "program": "dft", "energy_above_hull_meV_per_atom": 45, "band_gap_eV": 2.09, "band_gap_with_spin_orbit_eV": 2.07, "magnetic_order": "none"}, "notes_on_the_results": {"notes": ["Those differ slightly, which adds to the error of any difference between the runs, and can by itself fail a check.", "Other k-points, in another valley or along a flat band, lie so near an edge in energy that whether the gap is direct is too close to tell. Taken at face value, the valence band is 0.01 eV lower at a point near k = (0.33, 0, 0) than at Γ.", "In r²SCAN the valence-band top is at M, where G₀W₀'s band is too near its own top to tell which is higher.", "On 18 k-points, with the screening and the empty bands cut off at 100 eV, G₀W₀'s gap is an unconverged 2.91 eV. Extrapolating the mesh, from 8 and 18 points, changes that by +0.02 eV. Extrapolating the basis, by runs with harder PAW files and cutoffs of up to 260 eV on a coarser mesh, and by a remainder that is fitted to higher cutoffs in small cells, changes it by +0.29 eV. The numerical error is about ±0.07 eV, mostly from the basis.", "Spin–orbit coupling changes r²SCAN's gap by under 0.02 eV."]}, "run_times": {"this_property": ["G₀W₀@r²SCAN quasiparticle energies with their ground state, 2 runs (30 atoms, 1,385 bands, 100 eV screening cutoff): 29 s (2×2×2 k-mesh) and 74 s (18 k-points) on 16 vCPUs (AMD EPYC).", "G₀W₀@r²SCAN quasiparticle energies with their ground state (30 atoms, 1 k-point, 1,385 bands, 100 eV screening cutoff): 41 s on 4 vCPUs (Intel Xeon).", "G₀W₀@r²SCAN quasiparticle energies with their ground state, 2 runs (30 atoms, 1 k-point): 2.7 min (1,528 bands, 105 eV screening cutoff) and 9.5 min (2,831 bands, 165 eV screening cutoff) on 16 vCPUs (AMD EPYC).", "G₀W₀@r²SCAN quasiparticle energies with their ground state (30 atoms, 1 k-point, 5,419 bands, 260 eV screening cutoff): 8.9 min on 60 vCPUs (AMD EPYC).", "r²SCAN single point with band energies (30 atoms, 32 k-points, bands at 4 k-points): 26 s on 4 vCPUs (Intel Xeon 6975P-C).", "r²SCAN+SOC single point with band energies (30 atoms, 32 k-points, with a search for the band edges over many further k-points): 4 s on one H100 GPU.", "Together these used 13 vCPU-hours and 4 s of an H100."]}}